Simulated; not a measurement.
{"formula": "BaCu(SO4)2", "space_group": "P-1", "property": "Bader charges", "method": {"name": "r²SCAN+U (U = 3 eV on Cu), with Bader's analysis of the density", "program": "our DFT code", "known_error": "In our tests on over 100 crystals, our DFT code's and VASP's mean charges of an element differed by 0.01 e in the median, and by about 0.3 e at most, in perchlorates, where our DFT code's match a calculation with all the electrons."}, "notes": ["Sites are numbered by element in the order of the structure's list, and are given only where an element's atoms differ by 0.05 e or more.", "A Bader charge is not an oxidation state: in a salt it's usually smaller, and in an alloy it also counts how the atoms share the space.", "Our own script averages the atoms' charges, and gives any maximum of the density on a bond between two like atoms of a non-metal or metalloid to those atoms.", "The remaining notes are on the crystal's structure and ground state.", "In our tests on ten oxides and oxychlorides of divalent Cu, the gap in r²SCAN with a U missed measured ones by 0.4 eV on average, and was from 1.0 too narrow to 0.4 too wide.", "r²SCAN+U can choose the wrong magnetic order, or give one to a crystal that really has none.", "With a U, an order of the d orbitals can distort a crystal far more than it really does."], "caution": "The crystal's structure or ground state is in some doubt; see the notes after the results.", "structure": {"cell": {"a": 4.776, "b": 4.896, "c": 7.843, "alpha": 88.21, "beta": 72.61, "gamma": 61.64}, "sites": [["Ba", "1a", 0, 0, 0], ["Cu", "1g", 0, 0.5, 0.5], ["S", "2i", 0.4972, 0.2596, 0.7282], ["O", "2i", 0.1756, 0.7417, 0.3343], ["O", "2i", 0.2431, 0.5175, 0.6621], ["O", "2i", 0.3731, 0.3271, 0.9286], ["O", "2i", 0.4622, 0.0458, 0.3212]], "relaxed_in": "r²SCAN+U (U = 3 eV on Cu)", "starting_structure": "a calculated one from the Alexandria database"}, "values": {"mean_charges_e": {"Ba": 1.72, "Cu": 1.41, "S": 4.06, "O": -1.41}, "charges_of_unlike_sites_e": {"O1": -1.39, "O2": -1.38, "O3": -1.44, "O4": -1.42}, "mean_basin_volumes_Å3": {"Ba": 23.6, "Cu": 9.2, "S": 3.5, "O": 14.1}}, "ground_state": {"method": "r²SCAN+U", "program": "our DFT code", "energy_above_hull_meV_per_atom": 27, "magnetic_order": "antiferromagnetic", "kind_of_order_is_decided_in_this_method": false}, "notes_on_the_results": {"notes": ["The remaining notes are on the crystal's structure and ground state.", "The crystal's relaxation began in space group R-3 with 12 atoms in the primitive cell, and didn't keep that symmetry.", "The magnetic order is undecided, since the lowest states are too close to rank with confidence.", "The gap depends on the order: in r²SCAN+U and on the same k-points, another state, with a net moment of 1.0 μB per formula unit, has a gap that is 0.11 eV narrower."]}, "run_times": {"this_property": ["Our DFT code, r²SCAN+U single point with Bader charges (24 atoms, 128 k-points, spin-polarised): 87 s on 16 vCPUs (AMD EPYC)."]}}